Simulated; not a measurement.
{"material": "amorphous Zr₂₉Ti₂₈Sr₂₃Si₂₀ oxide", "nominal_atomic_percent": {"O": 63.9, "Si": 7.22, "Sr": 8.3, "Ti": 10.11, "Zr": 10.47}, "how_its_cells_were_made": "The learned potential PET-MAD-S 1.6 cooled 6 melts of about 99 atoms (starting temperature 3900 to 4200 K) at 85 to 93 K/ps, with its pressure corrected to DFT's, to 45% of their starting temperature, and then to 300 K in a few ps. VASP, in r²SCAN+rVV10 without spin, then relaxed each glass's atoms and volume at 0 K. Springs kept the hot anions from pairing. So fast a quench leaves more disorder than a real glass has, and the composition may really crystallise or unmix.", "cell": "Number 4 of 6. One cell's values scatter about the glass's.", "atoms_in_the_cell": {"O": 64, "Si": 8, "Sr": 8, "Ti": 10, "Zr": 10}, "structure": {"method": "A learned potential's quench, last relaxed in r²SCAN+rVV10 by our DFT code.", "cubic_cell_side_angstrom": 10.981, "positions_angstrom": {"O": [[2.23, 6.86, 5.47], [6.29, 7.46, 2.03], [3.5, 1.48, 4.23], [4.68, 10.62, 1.81], [9.81, 3.76, 3.98], [7.16, 6.2, 10.95], [4.23, 9.3, 9.98], [9.32, 10.47, 6.33], [5.37, 6.2, 5.04], [9.34, 2.47, 2.07], [8.62, 3.42, 10.3], [9.65, 7.27, 7.28], [4.82, 8.59, 3.97], [0.16, 7.23, 9.38], [4.49, 5.45, 7.4], [2.52, 7.01, 2.99], [0.9, 4.87, 2.15], [4.57, 6.15, 9.94], [0.11, 7.08, 3.5], [9.21, 8.63, 2.2], [6.49, 4.47, 8.84], [8.79, 6.01, 2.66], [3.06, 3.32, 6.38], [0.27, 9.91, 8.33], [4.35, 2.66, 1.83], [2.85, 0.62, 0.18], [0.96, 2.16, 1.22], [0.57, 2.91, 6.97], [6.84, 9.45, 0.19], [3.94, 3.68, 9.3], [6.7, 1.44, 1.81], [7.4, 8.8, 6.53], [5.43, 9.92, 7.7], [9.03, 4.52, 6.9], [10.85, 9.76, 4.05], [0.34, 0.13, 10.6], [0.42, 1.47, 3.79], [2.3, 8.2, 7.79], [2.32, 9.82, 2.76], [1.33, 2.29, 9.57], [0.9, 0.45, 6.17], [8.88, 0.59, 3.66], [5.04, 0.8, 9.52], [4.01, 7.72, 1.05], [8.76, 7.64, 4.61], [9.4, 2.03, 5.53], [6.43, 2.58, 10.67], [2.81, 9.7, 5.43], [1.58, 5.31, 8.46], [8.58, 0.49, 0.02], [0.31, 5.44, 5.64], [7.81, 10.22, 8.79], [7.7, 2.11, 8.21], [1.36, 3.66, 4.2], [5.5, 3.43, 5.32], [0.39, 8.57, 6.08], [3.01, 10.84, 8.06], [7.42, 2.83, 3.97], [1.38, 8.68, 0.28], [6.59, 7.82, 8.85], [5.96, 4.96, 2.62], [3.44, 4.95, 4.01], [5.8, 0.46, 4.23], [9.38, 9.04, 10.47]], "Si": [[4.89, 4.94, 8.91], [6.86, 9.14, 7.99], [4.37, 10.51, 8.87], [9.53, 7.41, 3.16], [1.39, 1.32, 10.87], [8.11, 10.02, 10.39], [7.27, 3.11, 9.35], [8.94, 2.28, 3.83]], "Sr": [[10.53, 10.71, 1.87], [7.58, 5.18, 4.93], [10.16, 1.19, 8.35], [7.09, 9.81, 2.74], [4.41, 7.86, 6.51], [8.7, 6.01, 9.08], [2.04, 6.26, 0.01], [7.19, 0.97, 6.22]], "Ti": [[7.2, 5.93, 1.74], [8.06, 2.11, 0.74], [0.14, 8.96, 9.89], [0.31, 3.23, 2.62], [10.31, 3.84, 5.94], [9.33, 8.56, 6.11], [4.31, 4.67, 5.64], [1.72, 9.82, 7.16], [1.55, 5.57, 4.01], [10.36, 0.24, 4.98]], "Zr": [[4.92, 1.34, 0.53], [0.81, 6.82, 7.21], [3.1, 9.53, 0.87], [2.2, 3.52, 8.23], [4.57, 6.7, 3.19], [1.51, 8.49, 4.22], [4.02, 10.46, 3.87], [1.89, 2.01, 5.23], [5.46, 2.39, 3.48], [5.68, 7.69, 10.79]]}}, "density": {"method": "The volume that VASP's r²SCAN+rVV10 gave after the learned potential's quench.", "known_error": "It was 4% from the measured density (root mean square) in 45 oxide glasses and dense films.", "g_per_cm3": 4.19}, "thermal_conductivity": {"method": "Calculated by the harmonic theory of Allen and Feldman, in r²SCAN+rVV10 without spin, by our plane-wave PAW DFT code. That relaxed the cell's atoms again at its volume, to 0.003 eV/Å, and found its force constants by perturbation theory, at 500 eV and Γ. They were interpolated to 4×4×4 wavevectors, with the long-ranged forces of the Born charges. A mode's diffusivity sums its couplings to the others by the heat flux, and we gave that sum's delta function a Gaussian's standard deviation of 1.2 meV, which is four spacings of the lower half of the modes. The modes have Bose–Einstein statistics, and the structure is frozen at every temperature. Anharmonicity, the long free paths of sound waves, any electrons' heat and a film's interfaces are left out.", "known_error": "It usually reads low, and it failed its check on films. For about 55 bulk oxide glasses at room temperature, it gave a median 0.8 of the measured value, and 0.65 to 1.1 for eight in ten. About a quarter of those were measured as diffusivities, which we multiplied by our own heat capacities. For 19 oxide and nitride films the median was 0.8 too, but that range was 0.5 to 1.6, and it predicted the changes between one laboratory's films no better than assuming none. In–Zn and In–Ga–Zn oxides read 0.45 to 0.75, and no oxide of Hf or Zr could be checked. Other temperatures are nearly unchecked, and the cold values can be much lower still, as Si₃N₄'s was at 100 K.", "at_300_k_w_per_m_k": 0.806, "along_x_y_and_z_at_300_k_w_per_m_k": [0.808, 0.817, 0.792], "by_temperature_w_per_m_k": {"100 K": 0.405, "150 K": 0.562, "200 K": 0.672, "250 K": 0.75, "300 K": 0.806, "400 K": 0.876, "500 K": 0.916, "600 K": 0.941}}, "dielectric_response": {"method": "Perturbation theory in r²SCAN+rVV10 by our DFT code, on a shifted 2×2×2 mesh, with the ions' part from the harmonic modes at Γ. One soft mode can dominate that part in a cell.", "known_error": "These weren't themselves checked against measurements. In 356 oxide cells both constants were a median 2% above those of a method in VASP, whose static constant erred by about 25% against measured oxides. That one was 1.6 to 1.8 times too high for five of nine films with much La or Zr, and only 0.4 to 0.6 of the four highest measured constants, those of Nb₂O₅, SrTa₂O₆, LaLuO₃ and a bismuth borate.", "electronic_dielectric_constant": 3.8, "static_dielectric_constant": 15.7, "mean_born_charges_e": {"O": -2.22, "Si": 3.58, "Sr": 2.63, "Ti": 4.39, "Zr": 4.85}}, "run_times": ["r²SCAN+rVV10 relaxation, perturbation theory with a field and Allen–Feldman sums in our DFT code (100 atoms): 666 s on 16 vCPUs (AMD EPYC)."]}